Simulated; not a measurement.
{"material": "amorphous Ge₄₃Sb₂₅Se₃₂", "family": "selector and phase-change alloys", "design": {"base": "Ge", "second": "Sb", "second_percent": 25, "third": "Se", "third_percent": 32, "fourth": null, "fourth_percent": 0}, "nominal_atomic_percent": {"Ge": 43.0, "Sb": 25.0, "Se": 32.0}, "method": "One cell of this glass, which learned potentials quenched from the melt and DFT then relaxed. One cell's values scatter about the glass's. The melts were cooled under a load, which was chosen to bring six trial glasses near their measured densities. So fast a quench leaves more disorder than a real glass has, and the composition may really crystallise or unmix. VASP then calculated the cells in r²SCAN+rVV10 at one k-point, without spin. A cell counts as relaxed if no force is over 0.15 eV/Å. A learned potential proposes how the ions follow a strain or a field, and directions in which it slides are pinned. That can leave one cell's modulus a fifth too high. The moduli are Voigt's averages, an upper bound. Neighbours are counted within 0.4 Å of the sum of their covalent radii but not across four-membered rings, and their means are over the atoms. The mean bond length averages each kind of bond's median. The formation energy is from the elements' crystals and molecules, whose runs had their own cutoff and k-meshes, with no correction. The electrons' responses are plain r²SCAN's. The spectrum is of independent electrons on a finer mesh, with the empty bands raised by HSE06's shift. Tauc's line is fitted where α is 100,000 to 400,000 per cm. The index is at 1550 nm, from that spectrum alone. The index leaves out the defects' absorption, below the Tauc gap or under 0.25 eV in r²SCAN. A nearly gapless cell's index can be a fifth from the others'.", "check_against_measurements": {"summary": "Against measurements on chalcogenide films and glasses, this method's mean error, and its root-mean-square error in a change, were: density 3% low and 4% (32 cases, and 1 with no value); Young's modulus 14% low and 20% (32 cases); index 7% high and 11% (18 cases); dielectric constant κ 4% high and 24% (8 cases, and 2 with no value); Tauc gap 22% low and 29% (27 cases). Over amorphous materials of all sorts, they were 1% high and 2% for 50 bond lengths, and 1% high and 13% for 53 coordination numbers. Between like materials the Tauc gap did no better than predicting no change. There were too few cases to judge dielectric constant κ. No formation energy or thermal conductivity was compared.", "properties": {"density": {"bar": "met", "least_change_taken_as_resolved": "10%"}, "Young's modulus": {"bar": "missed, with an error in a change of 20%, against a bar of 13% and 44% for predicting no change", "least_change_taken_as_resolved": "22%"}, "refractive index": {"bar": "missed, with an error in a change of 11%, against a bar of 3.5% and 22% for predicting no change", "least_change_taken_as_resolved": "13%"}, "mean bond length": {"bar": "missed, with an error in a change of 2.7% among films, against a bar of 2% and 22% for predicting no change", "least_change_taken_as_resolved": "4%"}, "mean coordination number": {"bar": "missed, with an error in a change of 13% (15% among films), against a bar of 10% and 69% for predicting no change", "least_change_taken_as_resolved": "17%"}}, "failed": {"Tauc gap, between like materials": "an error in a change of 29%, against a bar of 9% and 24% for predicting no change"}}, "atoms_in_the_cell": {"Ge": 44, "Sb": 26, "Se": 33}, "density_g_per_cm3": 5.231, "youngs_modulus_gpa": 36.234, "mean_coordination": 3.146, "mean_bond_length_angstrom": 2.578, "formation_energy_ev_per_atom": -0.006, "bulk_modulus_gpa": 26.788, "shear_modulus_gpa": 14.214, "failures": [], "structure_from_the_learned_potential": {"cubic_cell_side_angstrom": 14.117, "positions_angstrom": {"Ge": [[13.843, 5.132, 3.887], [9.484, 3.48, 13.886], [0.206, 10.831, 0.172], [4.808, 13.017, 7.558], [12.591, 7.224, 13.409], [13.683, 4.669, 6.281], [9.52, 1.09, 12.897], [3.144, 10.639, 4.544], [4.231, 3.985, 1.714], [0.705, 8.025, 10.575], [7.82, 7.246, 13.463], [12.759, 6.668, 11.019], [8.125, 9.468, 0.448], [2.045, 3.403, 0.701], [5.553, 0.514, 10.781], [2.662, 10.824, 9.495], [9.539, 7.59, 6.344], [0.308, 3.158, 2.483], [7.439, 4.11, 5.618], [8.151, 0.543, 7.193], [11.467, 2.401, 8.664], [6.971, 7.865, 6.198], [7.312, 10.231, 5.481], [4.11, 8.77, 10.007], [8.909, 6.58, 11.354], [5.693, 2.431, 5.02], [0.85, 7.976, 5.455], [2.466, 0.124, 2.17], [11.408, 4.025, 6.83], [12.115, 9.602, 13.842], [6.827, 5.915, 10.115], [6.808, 0.873, 3.5], [8.133, 0.733, 10.874], [9.049, 12.444, 7.787], [9.001, 10.553, 11.094], [13.154, 1.097, 2.987], [3.823, 3.88, 4.221], [11.208, 6.188, 0.983], [9.048, 2.035, 8.972], [5.749, 2.441, 0.443], [5.361, 6.755, 13.262], [10.258, 5.898, 7.986], [12.212, 6.919, 3.173], [5.733, 1.109, 7.076]], "Sb": [[0.267, 12.121, 11.547], [11.021, 12.496, 1.778], [4.755, 4.841, 11.474], [8.014, 4.427, 8.261], [5.429, 13.991, 13.836], [0.071, 10.28, 9.267], [10.686, 7.866, 9.809], [13.199, 9.47, 4.042], [11.294, 11.879, 6.372], [9.949, 3.79, 4.546], [9.144, 0.752, 4.765], [13.376, 2.031, 12.67], [8.299, 13.585, 0.542], [12.617, 3.967, 10.583], [1.694, 3.389, 7.195], [12.902, 0.14, 8.793], [9.465, 12.09, 4.196], [4.491, 9.214, 12.691], [0.904, 0.852, 10.579], [0.55, 0.715, 6.597], [1.643, 8.796, 12.95], [0.832, 6.664, 0.514], [0.142, 12.858, 2.45], [4.104, 10.167, 2.002], [0.832, 11.998, 5.081], [4.909, 13.106, 2.405]], "Se": [[5.076, 2.23, 9.028], [1.088, 3.619, 9.702], [6.747, 9.694, 2.379], [9.552, 12.846, 10.111], [10.345, 9.48, 1.45], [11.357, 9.255, 6.579], [11.768, 3.883, 0.798], [2.269, 1.12, 14.071], [10.02, 6.564, 4.193], [7.725, 11.379, 13.138], [11.077, 1.01, 1.917], [4.577, 6.323, 1.35], [1.467, 4.643, 12.902], [2.869, 11.952, 11.597], [12.522, 1.374, 5.281], [1.772, 6.334, 4.013], [6.688, 3.309, 12.519], [8.754, 5.993, 1.117], [7.863, 10.414, 7.876], [6.36, 6.051, 4.732], [0.936, 9.295, 2.114], [11.368, 10.665, 11.863], [2.879, 8.963, 6.255], [6.1, 7.79, 8.775], [9.922, 4.399, 11.597], [2.158, 1.977, 3.835], [5.8, 12.434, 9.601], [7.704, 2.448, 1.85], [11.628, 0.168, 12.233], [2.505, 12.598, 7.857], [2.604, 6.95, 9.581], [13.808, 6.863, 7.234], [5.235, 11.75, 5.504]]}}, "structure_relaxed_by_dft": {"cubic_cell_side_angstrom": 14.173, "positions_angstrom": {"Ge": [[13.881, 5.206, 3.856], [9.497, 3.494, 13.871], [0.109, 10.848, 0.225], [4.65, 13.072, 7.659], [12.576, 7.197, 13.466], [13.765, 4.765, 6.261], [9.6, 1.102, 12.89], [3.224, 10.695, 4.521], [4.258, 4.072, 1.739], [0.753, 8.121, 10.692], [7.891, 7.294, 13.415], [12.877, 6.656, 11.077], [8.201, 9.495, 0.43], [2.072, 3.505, 0.677], [5.522, 0.646, 10.826], [2.657, 10.985, 9.843], [9.45, 7.471, 6.345], [0.384, 3.224, 2.488], [7.497, 3.989, 5.708], [8.079, 0.294, 7.166], [11.549, 2.368, 8.609], [6.912, 7.68, 6.147], [7.234, 10.145, 5.602], [4.422, 9.11, 9.962], [8.966, 6.62, 11.28], [5.733, 2.371, 5.027], [0.917, 8.044, 5.538], [2.512, 0.147, 2.068], [11.502, 4.12, 6.897], [12.09, 9.572, 13.905], [6.906, 5.904, 9.964], [7.008, 0.902, 3.543], [8.139, 0.696, 10.906], [8.851, 12.218, 7.904], [8.861, 10.481, 11.331], [13.256, 1.183, 2.987], [3.878, 3.954, 4.275], [11.236, 6.127, 1.007], [9.143, 1.773, 8.906], [5.78, 2.57, 0.445], [5.395, 6.933, 13.251], [10.216, 5.875, 8.05], [12.208, 7.014, 3.184], [5.686, 1.049, 7.097]], "Sb": [[0.165, 12.305, 11.786], [11.183, 12.612, 1.85], [4.833, 5.002, 11.469], [8.102, 4.193, 8.353], [5.536, 14.163, 13.902], [0.017, 10.434, 9.521], [10.814, 7.858, 9.8], [13.375, 9.656, 4.174], [11.078, 11.72, 6.417], [10.048, 3.748, 4.644], [9.312, 0.611, 4.844], [13.445, 2.015, 12.644], [8.343, 13.72, 0.567], [12.647, 3.939, 10.587], [1.737, 3.576, 7.239], [13.089, 0.206, 8.658], [9.426, 12.031, 4.1], [4.418, 9.404, 12.805], [0.94, 0.84, 10.586], [0.798, 0.881, 6.581], [1.634, 8.902, 13.084], [0.779, 6.724, 0.546], [0.103, 12.946, 2.396], [4.413, 10.431, 1.862], [0.843, 12.026, 5.002], [5.088, 13.349, 2.427]], "Se": [[5.177, 2.348, 8.999], [1.094, 3.771, 9.724], [6.74, 9.356, 2.365], [9.423, 12.72, 10.216], [10.388, 9.509, 1.516], [11.25, 9.114, 6.593], [11.832, 3.864, 0.639], [2.35, 1.244, 14.055], [9.999, 6.432, 4.194], [7.563, 11.481, 13.321], [11.12, 1.032, 1.986], [4.684, 6.4, 1.313], [1.446, 4.766, 12.954], [2.785, 12.233, 11.949], [12.743, 1.42, 5.314], [1.805, 6.408, 4.057], [6.748, 3.505, 12.611], [8.784, 6.117, 1.105], [7.615, 10.199, 8.042], [6.51, 5.879, 4.573], [0.839, 9.312, 2.179], [11.236, 10.699, 11.999], [2.985, 9.028, 6.257], [5.722, 6.913, 8.131], [9.859, 4.346, 11.467], [2.216, 1.98, 3.754], [5.718, 12.566, 9.701], [7.773, 2.488, 1.854], [11.698, 0.148, 12.175], [2.37, 12.594, 8.047], [2.782, 7.249, 9.746], [13.938, 6.934, 7.319], [5.222, 11.807, 5.61]]}}, "run_times": ["melt and quench on a learned NEP in LAMMPS, and an anneal on PET-MAD-S 1.6, 6 runs (97 to 103 atoms): 904 to 1,416 s each on 4 vCPUs (AMD EPYC).", "r²SCAN+rVV10 relaxation in VASP, 6 runs (97 to 103 atoms): 463 to 1,242 s each on 16 vCPUs (AMD EPYC, Intel Xeon).", "r²SCAN response to a field in VASP, 3 runs (97 to 103 atoms): 1,578 to 3,289 s each on 16 vCPUs (AMD EPYC, Intel Xeon).", "r²SCAN+rVV10 force constants in VASP, 3 runs (97 to 103 atoms): 327 to 607 s each on 16 vCPUs (AMD EPYC, Intel Xeon).", "r²SCAN+rVV10 elastic constants in VASP, 6 runs (97 to 103 atoms): 616 to 996 s each on 16 vCPUs (AMD EPYC, Intel Xeon).", "HSE06 levels in VASP, 4 runs (97 to 103 atoms): 123 to 214 s each on 16 vCPUs (AMD EPYC, Intel Xeon).", "r²SCAN optical spectrum in VASP, 4 runs (97 to 103 atoms): 277 to 616 s each on 16 vCPUs (AMD EPYC, Intel Xeon).", "r²SCAN response to a field in VASP, with no result: 83 s on 16 vCPUs (Intel Xeon)."]}